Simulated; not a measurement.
{"reaction": "ScHCl2 → ScCl2 + H", "what": "Loss of H from dichlorohydridoscandium as a radical, in the gas", "about": "Each species is calculated as one uncharged molecule in vacuum, in its lowest form found, whatever its form in a real solid, liquid or vapour. Molecules are chosen to fill series, and some have never been made.", "series": ["Loss of H from MHCl2 as a radical, in the gas", "Loss of X from ScCl2X as a radical, in the gas", "Loss of H from ScHZ2 as a radical, in the gas"], "method": {"program": "The DFT code, in Gaussian basis sets, with all electrons and scalar relativity (X2C).", "structures": "Shapes, conformers and spins were searched with the learned potential OrbMol-v2. The lowest few of each spin were then relaxed in PBE0-D3(BJ), which also gave the harmonic vibrations. That used x2c-TZVPPall on C and H, and the energies' basis on other atoms.", "energies": "Single points on those structures, each with a search for lower electronic states, in x2c-TZVPPall (quadruple zeta from K on) with added diffuse functions, and with no counterpoise correction. Open shells are unrestricted, and so is a singlet where that lowers it. Each species has the spin that is lowest in ωB97M-V, which is the main method. ωB97M(2) is a double hybrid. Its second-order term can fail badly for a partly filled d shell, above all in the first row.", "CCSD(T)": "On restricted Hartree–Fock orbitals, in x2c-TZVPPall, plus MP2's change on going to x2c-QZVPPall with added diffuse functions. Hf to Hg instead have cc-pwCVTZ-PP and cc-pwCVQZ-PP, with core potentials. The valence is correlated, with any shells just under it, and the rest is frozen. It isn't extrapolated to a complete basis.", "thermal_terms": "An ideal gas at 1 bar, of rigid rotors with PBE0-D3(BJ)'s unscaled harmonic vibrations. The entropy of modes under about 100 cm⁻¹ is damped by Grimme's formula. Only one conformer counts, so entropies and free energies of floppy molecules are rough. All the methods share these terms, and the spin–orbit shift.", "charges_and_bond_orders": "Intrinsic charges and spin populations come from the DFT code's own form of intrinsic atomic orbitals, and bond orders are Wiberg–Mayer indices in similar orbitals.", "spin_orbit_coupling": "Only degenerate radicals' first-order lowering is counted, from their PBE0 orbitals, or for a free atom from the DFT code's built-in PBE atom."}, "check_against_measurements": "This reaction counts as unchecked, as the check had too few cases like it. On 30 measured transition metals' bond enthalpies (nearly all to F, Cl or methyl, and none of them to Zr or Hf), ωB97M-V is off by a mean of 18 kJ/mol (4.8%), and passes the marks that were set beforehand.", "check_of_the_search": "Of 139 random reactions that were searched again, with 2.5 times the effort and other random starts, 0 of 263 species and 2 of 32 saddles came out over 4 kJ/mol lower. The largest fall in a barrier was 41 kJ/mol (13%). The reaction enthalpies moved by a mean of 0.1 kJ/mol (0.04%). That leaves out 1 whose repeat hadn't ended.", "products_less_reactants": {"enthalpy_at_298_K_kJ_per_mol": {"ωB97M-V": 287.1, "PBE0-D3(BJ)": 275.8, "r²SCAN-D4": 282.8, "ωB97M(2)": 286.0, "CCSD(T)": 296.4}, "agreement": "The 5 values agree on its sign. They span 21 kJ/mol, or 7% of ωB97M-V's.", "its_parts_kJ_per_mol": {"ωB97M-V electronic energy": 296.9, "spin–orbit shift": 0.0, "PBE0-D3(BJ) zero-point energy": -13.8, "heating to 298 K": 4.0}, "PBE0-D3(BJ)_entropy_at_298_K_J_per_mol_K": 105, "ωB97M-V_Gibbs_energy_at_1_bar_kJ_per_mol": {"298 K": 256, "500 K": 234, "700 K": 212}, "D3(BJ)_dispersion's_part_of_PBE0's_value_kJ_per_mol": 1.8}, "the_broken_bond_in_PBE0-D3(BJ)": {"ligand": "H", "distances_Å": {"Sc–H": 1.794}, "bond_order": 0.8, "relaxed_force_constant_N_per_m": 150, "ligand's_intrinsic_charge_e": -0.39, "ligand's_Bader_charge_e": -0.59, "electronic_energy_to_part_the_unrelaxed_fragments_kJ_per_mol": 286, "their_relaxation_afterwards_kJ_per_mol": {"the rest": -1, "the ligand": 0}}, "ceilings_on_the_rate": {"method": "A rough ceiling, as no path was searched: the equilibrium constant, times the rate at which the two products would rejoin if every collision of hard spheres 5 Å across did so, and at most kT/h. A barrier to rejoining, a change of spin or the need to line up makes the real rate lower, perhaps by powers of ten. It's the forward rate alone, in the high-pressure limit, so a small molecule at a reactor's pressure can be far slower, and a surface far faster. The rates aren't checked against measurements, and an error of 10 kJ/mol changes one 8-fold at 300 °C. The methods share their entropies, whose error can be tenfold too, and isn't in the spread.", "200 °C": {"log10_of_the_rate_per_s": {"ωB97M-V": -15.6, "PBE0-D3(BJ)": -14.4, "r²SCAN-D4": -15.1, "ωB97M(2)": -15.5, "CCSD(T)": -16.6}, "spread_across_methods_in_powers_of_ten": 2.3, "in_ωB97M-V": {"set_by": "the products' parting", "ΔH_kJ_per_mol": 288, "log10_of_the_prefactor_of_exp(−ΔH/RT)_per_s": 16.2}}, "300 °C": {"log10_of_the_rate_per_s": {"ωB97M-V": -10.1, "PBE0-D3(BJ)": -9.1, "r²SCAN-D4": -9.7, "ωB97M(2)": -10.0, "CCSD(T)": -10.9}, "spread_across_methods_in_powers_of_ten": 1.9, "in_ωB97M-V": {"set_by": "the products' parting", "ΔH_kJ_per_mol": 288, "log10_of_the_prefactor_of_exp(−ΔH/RT)_per_s": 16.2}}, "400 °C": {"log10_of_the_rate_per_s": {"ωB97M-V": -6.2, "PBE0-D3(BJ)": -5.3, "r²SCAN-D4": -5.9, "ωB97M(2)": -6.1, "CCSD(T)": -6.9}, "spread_across_methods_in_powers_of_ten": 1.6, "in_ωB97M-V": {"set_by": "the products' parting", "ΔH_kJ_per_mol": 289, "log10_of_the_prefactor_of_exp(−ΔH/RT)_per_s": 16.2}}}, "species": [{"species": "ScHCl2", "name": "dichlorohydridoscandium", "formula": "HCl2Sc", "spin": "singlet", "starts_relaxed": {"by the learned potential": 16, "by DFT, until clearly higher": 3}, "in_PBE0-D3(BJ)": {"bonds_to_the_centre": [{"ligand": "H", "count": 1, "distances_Å": {"Sc–H": 1.794}, "bond_order": 0.8, "relaxed_force_constant_N_per_m": 150, "ligand's_intrinsic_charge_e": -0.39}, {"ligand": "Cl", "count": 2, "distances_Å": {"Sc–Cl": 2.278}, "bond_order": 0.91, "relaxed_force_constant_N_per_m": 213, "ligand's_intrinsic_charge_e": -0.46}], "angles_degrees": {"Cl–Sc–Cl": [127], "Cl–Sc–H": [117]}, "centre's_charge_e": {"intrinsic": 1.31, "Bader": 1.97}, "dipole_moment_D": 0.28, "highest_filled_level_eV": -8.31, "orbital_gap_eV": 5.36, "zero_point_energy_kJ_per_mol": 19.1, "entropy_at_298_K_J_per_mol_K": 310, "strongest_harmonic_infrared_bands_[cm⁻¹,km/mol]": [[123, 266], [389, 35], [401, 9], [554, 294], [1628, 423]], "atoms_Å": "Sc 0.000 0.000 0.000; H -0.534 -1.612 -0.579; Cl -0.905 1.811 -1.044; Cl 1.514 0.021 1.701"}}, {"species": "ScCl2", "name": "scandium dichloride", "formula": "Cl2Sc", "spin": "doublet", "⟨S²⟩_in_ωB97M-V": 0.751, "starts_relaxed": {"by the learned potential": 8, "by DFT, until clearly higher": 3}, "in_PBE0-D3(BJ)": {"bonds_to_the_centre": [{"ligand": "Cl", "count": 2, "distances_Å": {"Sc–Cl": 2.284}, "bond_order": 0.89, "relaxed_force_constant_N_per_m": 189, "ligand's_intrinsic_charge_e": -0.49}], "angles_degrees": {"Cl–Sc–Cl": [135]}, "centre's_charge_e": {"intrinsic": 0.98, "Bader": 1.46}, "centre's_intrinsic_spin_population": 1.03, "dipole_moment_D": 3.52, "highest_filled_level_eV": -5.46, "orbital_gap_eV": 2.85, "zero_point_energy_kJ_per_mol": 5.2, "entropy_at_298_K_J_per_mol_K": 300, "strongest_harmonic_infrared_bands_[cm⁻¹,km/mol]": [[350, 75], [462, 177]], "atoms_Å": "Sc 0.000 0.000 0.000; Cl 2.242 -0.283 -0.335; Cl -1.872 -0.150 -1.300"}}, {"species": "H", "name": "hydrogen atom", "formula": "H", "smiles": "[H]", "spin": "doublet", "⟨S²⟩_in_ωB97M-V": 0.75}], "run_times": ["search over shapes, conformers and spins, with the learned potential OrbMol-v2, 2 runs (3 to 4 atoms): 13 to 16 s each on 4 vCPUs (AMD EPYC).", "PBE0-D3(BJ) relaxations and vibrations, in the DFT code, 3 runs (1 to 4 atoms): 4 to 293 s each on 4 vCPUs (AMD EPYC, Intel Xeon).", "single points in four functionals, with PBE0's charges and bond orders, in the DFT code, 3 runs (1 to 4 atoms): 7 to 111 s each on 4 vCPUs (AMD EPYC, Intel Xeon).", "CCSD(T) in a triple-zeta basis, and MP2 in a quadruple-zeta one, in the DFT code (4 atoms): 14 s on 8 vCPUs (AMD EPYC).", "CCSD(T) in a triple-zeta basis, and MP2 in a quadruple-zeta one, in the DFT code, 2 runs (1 to 3 atoms): 2 to 61 s each on 4 vCPUs (AMD EPYC).", "PBE0-D3(BJ) single points of the two unrelaxed fragments, in the DFT code (3 atoms): 16 s on 4 vCPUs (AMD EPYC)."]}